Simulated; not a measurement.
{"formula": "BaHTe", "space_group": "R3m", "property": "effective masses", "method": {"name": "r²SCAN+rVV10 without spin–orbit coupling or phonons, as the bare bands' conductivity masses, averaged over each edge's carriers at 300 K", "program": "The DFT code and BoltzTraP2 26.3.1", "known_error": "In our tests against HSE06 with spin–orbit coupling, r²SCAN's mean masses were 8% off for the electrons of 12 semiconductors and 13% off for the holes of nine, which were mostly too light."}, "notes": ["A carrier's mass is the harmonic mean over directions.", "The distance to the next band is the least at one k-point, among the states within 0.1 eV of the edge.", "Spin–orbit coupling on its heavy atoms can change the masses markedly.", "Coordinates of k are in the reciprocal axes of the conventional cell.", "The remaining notes are on the crystal's structure and ground state.", "The gap in r²SCAN+rVV10 is typically 20 to 30% too narrow, by our tests.", "With spin–orbit coupling a gap in r²SCAN+rVV10 is usually too narrow, so it needn't be nearer the real one than the gap without."], "structure": {"cell": {"a": 4.874, "c": 25.603}, "sites": [["Ba", "3a", 0, 0, 0], ["Ba", "3a", 0, 0, 0.1693], ["H", "3a", 0, 0, 0.3233], ["H", "3a", 0, 0, 0.3531], ["Te", "3a", 0, 0, 0.5832], ["Te", "3a", 0, 0, 0.7533]], "relaxed_in": "r²SCAN+rVV10", "starting_structure": "a calculated one from the Alexandria database"}, "values": {"electron_mass_mₑ": 0.57, "electron_masses_by_direction_mₑ": {"in the ab plane": 0.55, "along c": 0.6}, "electron_density_of_states_mass_mₑ": 1.5, "effective_density_of_conduction_states_at_300_K_per_cm3": 4.5e+19, "conduction_bottom_at": "zone-boundary point k = (0, 0.5, 1)", "distance_to_the_next_conduction_band_eV": 1.2, "hole_mass_mₑ": 0.73, "hole_masses_by_direction_mₑ": {"in the ab plane": 2.1, "along c": 0.31}, "hole_density_of_states_mass_mₑ": 1.1, "effective_density_of_valence_states_at_300_K_per_cm3": 3e+19, "valence_top_at": "Γ", "distance_to_the_next_valence_band_eV": 0.22}, "ground_state": {"method": "r²SCAN+rVV10", "program": "dft", "energy_above_hull_meV_per_atom": 29, "magnetic_order": "none"}, "run_times": {"this_property": ["r²SCAN+rVV10 single point with band energies, 2 runs (6 atoms, 50 k-points): 8 s (bands at 24 k-points) and 10 s (bands at 42 k-points) on 4 vCPUs (Intel Xeon).", "r²SCAN+rVV10 single point with band energies, 4 runs (6 atoms, 50 k-points): from 5 s (bands at 257 k-points) to 11 s (bands at 320 k-points) on 16 vCPUs, summing to 30 s.", "BoltzTraP2, band interpolation and Boltzmann transport (6 atoms, 4 bands, 506 irreducible k-points): 17 s on 4 vCPUs (AMD EPYC).", "Together these used 10 vCPU-minutes."]}}